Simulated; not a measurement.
{"formula": "C18H18O", "space_group": "P2_1", "property": "Bader charges", "method": {"name": "r²SCAN+rVV10, with Bader's analysis of the density", "program": "our DFT code", "known_error": "In our tests on over 100 crystals, our DFT code's and VASP's mean charges of an element differed by 0.01 e in the median, and by about 0.3 e at most, in perchlorates, where our DFT code's match a calculation with all the electrons."}, "notes": ["Sites are numbered by element in the order of the structure's list, and are given only where an element's atoms differ by 0.05 e or more.", "A Bader charge is not an oxidation state: in a salt it's usually smaller, and in an alloy it also counts how the atoms share the space.", "Our own script averages the atoms' charges, and gives any maximum of the density on a bond between two like atoms of a non-metal or metalloid to those atoms.", "The remaining notes are on the crystal's structure and ground state.", "In a crystal of molecules, the gap in r²SCAN+rVV10 was typically 35 to 45% narrower than by G₀W₀ in our tests."], "values": {"mean_charges_e": {"C": 0.02, "H": 0.04, "O": -1.2}, "charges_of_unlike_sites_e": {"C1": -0.02, "C2": 0.09, "C3": -0.04, "C4": 1.0, "C5": -0.06, "C6": -0.04, "C7": -0.05, "C8": -0.04, "C9": -0.03, "C10": -0.05, "C11": -0.04, "C12": -0.01, "C13": -0.04, "C14": -0.05, "C15": -0.05, "C16": -0.06, "C17": -0.06, "C18": -0.04, "H1": 0.04, "H2": 0.01, "H3": 0.02, "H4": 0.01, "H5": 0.01, "H6": 0.07, "H7": 0.06, "H8": 0.03, "H9": 0.03, "H10": 0.05, "H11": 0.04, "H12": 0.08, "H13": 0.04, "H14": 0.07, "H15": 0.07, "H16": 0.06, "H17": 0.07, "H18": 0.04}, "mean_basin_volumes_Å3": {"C": 10.5, "H": 6.5, "O": 17.9}}, "structure": {"cell": {"a": 10.922, "b": 5.505, "c": 11.631, "beta": 107.08}, "sites": [["C", "2a", 0.04, 0, 0.1936], ["C", "2a", 0.0489, 0.6979, 0.7842], ["C", "2a", 0.0737, 0.6516, 0.6629], ["C", "2a", 0.1459, 0.8535, 0.6234], ["C", "2a", 0.173, 0.6994, 0.8828], ["C", "2a", 0.1922, 0.5861, 0.4645], ["C", "2a", 0.2155, 0.7977, 0.534], ["C", "2a", 0.2184, 0.8901, 0.9537], ["C", "2a", 0.2575, 0.543, 0.3805], ["C", "2a", 0.3075, 0.9628, 0.5199], ["C", "2a", 0.3484, 0.7086, 0.3668], ["C", "2a", 0.3399, 0.9055, 0.0491], ["C", "2a", 0.3743, 0.9171, 0.4377], ["C", "2a", 0.3658, 0.1124, 0.1225], ["C", "2a", 0.4346, 0.7252, 0.068], ["C", "2a", 0.4264, 0.4566, 0.7695], ["C", "2a", 0.4502, 0.2503, 0.8421], ["C", "2a", 0.4814, 0.1382, 0.212], ["H", "2a", -0.0181, 0.6294, 0.5924], ["H", "2a", 0.0022, 0.3205, 0.8042], ["H", "2a", 0.0035, 0.8761, 0.7813], ["H", "2a", 0.0568, 0.0233, 0.1063], ["H", "2a", 0.1324, 0.0021, 0.2632], ["H", "2a", 0.1227, 0.4777, 0.6654], ["H", "2a", 0.1226, 0.4554, 0.4759], ["H", "2a", 0.1609, 0.0552, 0.939], ["H", "2a", 0.2274, 0.5304, 0.8942], ["H", "2a", 0.238, 0.3798, 0.326], ["H", "2a", 0.2941, 0.2552, 0.1079], ["H", "2a", 0.326, 0.1251, 0.575], ["H", "2a", 0.3363, 0.475, 0.6994], ["H", "2a", 0.3992, 0.6768, 0.3009], ["H", "2a", 0.3775, 0.1101, 0.8291], ["H", "2a", 0.4193, 0.566, 0.0109], ["H", "2a", 0.4464, 1.0441, 0.4282], ["H", "2a", 0.5, 0.3001, 0.2675], ["O", "2a", 0.1471, 0.0598, 0.6628]], "relaxed_in": "r²SCAN+rVV10", "starting_structure": "a measured one from the Crystallography Open Database"}, "ground_state": {"method": "r²SCAN+rVV10", "program": "our DFT code", "energy_above_hull_meV_per_atom": 154, "magnetic_order": "none"}, "notes_on_the_results": {"notes": ["The basins leave out 3% of the cell, where the density is under 0.001 electrons per bohr³.", "The remaining notes are on the crystal's structure and ground state.", "Its volume ends 9% smaller than in the measured structure from which it began. The calculation leaves out thermal and zero-point expansion."]}, "run_times": {"this_property": ["Our DFT code, r²SCAN+rVV10 single point with Bader charges (74 atoms, 60 k-points): 82 s on 16 vCPUs (Intel Xeon)."]}}